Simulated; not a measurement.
{"formula": "Th(C2O4)2·2H2O", "space_group": "C2/c", "property": "band gap under pressure", "method": {"name": "r²SCAN+rVV10, from cells of slightly less and more volume with the shape and atoms relaxed, at 0 K", "program": "dft", "known_error": "In our tests of r²SCAN on nine mostly stiff crystals without moments, the gap's dE/d ln V was on average 1.0 eV from the measured one and its dE/dP 7 meV per GPa, though a soft crystal's error per GPa can be many times that."}, "notes": ["Its molecules, chains or layers are only weakly bound to one another, so the modulus, and any slope per GPa, is rough.", "The slopes leave out spin–orbit coupling, which can change them.", "The remaining notes are on the crystal's structure and ground state.", "The gap in r²SCAN+rVV10 is typically 20 to 30% too narrow, by our tests."], "structure": {"cell": {"a": 9.95, "b": 8.611, "c": 9.644, "beta": 90.98}, "sites": [["Th", "4e", 0, 0.2455, 0.25], ["H", "8f", 0.196, 0.2522, 0.6452], ["H", "8f", 0.2083, 0.1284, 0.768], ["C", "8f", 0.0509, 0.4536, 0.5436], ["C", "8f", 0.0685, 0.0317, 0.9769], ["O", "8f", 0.0839, 0.3223, 0.4988], ["O", "8f", 0.0933, 0.484, 0.1526], ["O", "8f", 0.1074, 0.0145, 0.3598], ["O", "8f", 0.1289, 0.1217, 0.0571], ["O", "8f", 0.2476, 0.2848, 0.278]], "relaxed_in": "r²SCAN+rVV10", "starting_structure": "a measured one from the Crystallography Open Database"}, "values": {"gap_slope_with_pressure_meV_per_GPa": -58.0, "gap_slope_with_log_volume_eV": 1.83, "least_direct_gap_slope_with_log_volume_eV": 1.96, "hydrostatic_bulk_modulus_GPa": 31.5}, "ground_state": {"method": "r²SCAN+rVV10", "program": "dft", "energy_above_hull_meV_per_atom": 68, "band_gap_eV": 3.83, "band_gap_with_spin_orbit_eV": 3.82, "magnetic_order": "none"}, "notes_on_the_results": {"notes": ["With 2% less and more volume (steps of 0.02 in ln V), and the shape and atoms relaxed, the pressure changes by +0.68 and −0.58 GPa, which is a bulk modulus of 31.5 GPa. Each 1% of volume changes a by 0.80%, b by 0.29% and c by −0.09%, and the angles too.", "The r²SCAN+rVV10 gap changes by −37 meV when squeezed and by +36 meV when stretched, so dE/d ln V is 1.83 eV and dE/dP is −58.0 meV per GPa.", "The least direct gap changes by −41 meV when squeezed and by +38 meV when stretched, so its dE/d ln V is 1.96 eV and its dE/dP is −62.1 meV per GPa."]}, "run_times": {"this_property": ["r²SCAN+rVV10 relaxation in a fixed cell, 9 runs (38 atoms, 100 k-points): from 15 s (1 step) to 41 s (7 steps) on 16 vCPUs (AMD EPYC), summing to 4.7 min.", "r²SCAN+rVV10 single point with band energies, 3 runs (38 atoms): from 11 s (24 k-points, bands at 47 k-points) to 15 s (30 k-points, bands at 57 k-points) on 16 vCPUs (AMD EPYC), summing to 38 s.", "Together these used 86 vCPU-minutes."]}}